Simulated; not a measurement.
{"formula": "AuTiS2", "space_group": "P6_3/mmc", "property": "refractive index and optical absorption", "method": {"name": "r²SCAN by independent particles, moved to HSE06's gap, without excitons, local fields, phonons or spin–orbit coupling", "program": "dft", "known_error": "We have no test on magnets, and in our tests on 54 other crystals with direct gaps over 1.2 eV, it missed the refractive index measured below the gap by 3% on average."}, "notes": ["In a magnet one shift for all transitions is crude, and those within an ion's own shell, which colour many such crystals, are missing. If p, d or f levels of Au form a band edge, spin–orbit coupling mixes them, which can shrink the spread between polarisations.", "Spin–orbit coupling, which is left out, may change the gap and this spectrum.", "HSE06 can hold up moments and open a false gap in a compound that is really a metal, as many with one d electron or a mixed valence are.", "The onsets share the error of HSE06's gap. In our tests on 44 magnetic insulators of 3d metals, HSE06 missed the measured gap, mostly an edge of absorption, by 0.7 eV on average, and was usually too wide.", "The remaining notes are on the crystal's structure and ground state.", "r²SCAN can choose the wrong magnetic order, or give one to a crystal that really has none."], "caution": "The crystal's structure or ground state is in some doubt; see the notes after the results.", "structure": {"cell": {"a": 3.422, "c": 15.038}, "sites": [["Au", "2a", 0, 0, 0], ["Ti", "2c", "1/3", "2/3", 0.25], ["S", "4e", 0, 0, 0.1534]], "relaxed_in": "r²SCAN", "starting_structure": "a calculated one from the Alexandria database"}, "values": {"refractive_index_at_long_wavelengths": 4.32, "electronic_permittivity": 18.7, "refractive_index_at_589_nm": 2.78, "refractive_index_at_589_nm_by_polarisation": {"across c": 2.35, "along c": 3.64}, "birefringence_at_long_wavelengths": 0.147, "birefringence_at_589_nm": 1.288, "abbe_number": null, "onset_of_direct_absorption_at_1_per_μm_eV": 0.39, "onset_above_band_gap_eV": 0.0, "onset_of_direct_absorption_at_10_per_μm_eV": 0.74, "direct_absorption_at_589_nm_per_μm": 17, "efficiency_of_an_ideal_solar_cell_0.5_μm_thick_by_direct_absorption_percent": 9.2}, "ground_state": {"method": "r²SCAN", "program": "dft", "energy_above_hull_meV_per_atom": 49, "magnetic_order": "antiferromagnetic"}, "notes_on_the_results": {"notes": ["Every transition is moved down by 0.24 eV, which makes the least direct gap 0.39 eV, as in HSE06. That is also its band gap.", "The transition across r²SCAN's least direct gap, at H, is allowed: its Kane energy 2|p|²/m is 1.12 eV, as a mean over polarisations (1.7 across c and 0.00 along c).", "Some polarisation reaches 1 per μm at 0.39 eV, and at 0.69 eV all of them do, a spread of 0.30 eV. By axis, it is first reached at 0.39 eV across c and 0.69 eV along c.", "Up to 7 eV, the mean ε₂, smoothed by 0.1 eV, has 5 peaks, of which the lowest in energy and the most prominent are 19 at 0.9 eV, 7.6 at 1.9 eV, 14 at 3.4 eV and 12 at 4.9 eV.", "Light of 589 nm lies above the direct gap, so the index there is the real part of a complex one, which we haven't tested and which can change fast with the wavelength. The mean index doesn't rise from 656 nm to 486, where it is 3.82 and 3.46, so it has no Abbe number.", "The mean indices, the absorption, its onsets and the efficiency are from n and k averaged over the three principal polarisations, whose permittivities are the eigenvalues of the complex tensor. The electronic permittivity is the mean of those eigenvalues in the static limit, and so needn't be the mean index squared. At 589 nm the three polarisations have indices of 2.35, 2.35 and 3.64, and coefficients 4πk/λ of 22, 22 and 7.1 per μm. Where the polarisations differ much, a real film or powder can be far from their mean, depending on its grains' size and orientation.", "Sunlight (AM1.5G) offers 67.0 mA/cm² above the band gap of 0.39 eV, of which a film 500 nm thick on a mirror, with no reflection at its front, absorbs 66.6. With only the radiative loss of a perfect absorber with that gap, a film's efficiency would be 9.2%.", "The remaining notes are on the crystal's structure and ground state.", "Calculated moments can open a gap as narrow as this crystal's in one that is really a metal, as r²SCAN's do in TaSe₂, though a real gap may also be wider."]}, "run_times": {"this_property": ["HSE06 single point with band energies, 3 runs (8 atoms, 72 k-points, spin-polarised): from 31 s (bands at 4 k-points) to 68 s (bands at 3 k-points) on 16 vCPUs, summing to 2.7 min.", "PBEsol+U single point, 2 runs (8 atoms, 25 k-points, spin-polarised): 8 to 12 s each on 4 vCPUs (Intel Xeon).", "PBEsol+U search for the lowest filling of the orbitals (8 atoms, 25 k-points, spin-polarised, light settings): 16 s on 4 vCPUs (Intel Xeon).", "r²SCAN single point with independent-particle optics (8 atoms, 363 k-points, 84 bands, k·p interpolation between the k-points, spin-polarised): 84 s on 4 vCPUs (Intel Xeon).", "r²SCAN single point with independent-particle optics (8 atoms, 363 k-points, 1 k-point for the optics, 22 empty bands, spin-polarised): 55 s on 4 vCPUs (Intel Xeon).", "Together these used 55 vCPU-minutes."]}}